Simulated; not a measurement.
{"formula": "TiCl3", "space_group": "P-1", "property": "one free layer's structure and bands, and the energy to peel it off the crystal", "method": {"name": "r²SCAN+U+rVV10 (U = 1.4 eV on Ti), with HSE06 for the gap that is marked so", "program": "dft", "known_error": "Layers with moments or a Hubbard U are all but untested against measurement, and in our tests of r²SCAN+rVV10 on others its exfoliation energies lay within the wide scatter of measurements for three crystals and 35% under the one measurement for a fourth, the gaps of 11 monolayers were on average a fifth narrower than tunnelling spectra give on a substrate (which itself narrows them), and the ionisation energies of three dichalcogenides were within 0.15 eV of the usual values on a substrate, so that with the narrow gaps their affinities came out 0.4 to 0.6 eV too large, while wide-gap BN's ionisation energy was 1.5 eV too small. Those tests were all without HSE06."}, "notes": ["The gap is called direct or indirect in the zone of the layer's magnetic cell.", "X lies along the layer's a, and Y along its b.", "Here k is in the reciprocal vectors of the layer's cell.", "The layer's gap and levels depend on the Hubbard U, and on the program: in our tests on three such layers, two programs' gaps differed by 0.03 to 0.5 eV.", "The layer's values leave out spin–orbit coupling.", "The free layer keeps the order of spins that it has within the crystal, and no other was tried.", "The shortest contact between the crystal's layers is Cl–Cl.", "The layer was relaxed with about 14 Å of vacuum between its images, keeping its symmetry, and wasn't tested for distortions or unstable vibrations. Its cell is converged to about 0.3% by its stress, with any steps made between relaxations in fixed cells.", "The space group and the ground state are the bulk crystal's, as are the sizes of the errors in the later notes, though their warnings about the method hold for the layer too.", "The remaining notes are on the crystal's structure and ground state.", "In our tests on five chlorides and bromides, the gap in r²SCAN with a U was up to 1.5 eV too narrow.", "r²SCAN+U+rVV10 can choose the wrong magnetic order, or give one to a crystal that really has none.", "A U can give moments to a compound with one d electron that really has none, as it does the metal SrVO₃, and VO₂, whose ions really pair.", "With a U, an order of the d orbitals can distort a crystal far more than it really does."], "caution": "Some of these results are doubtful; see the notes after them.", "structure": {"free_layer": {"layer_group_in_its_standard_setting": "c2/m11", "cell": {"a": 6.127, "b": 10.863, "gamma": 90.01}, "columns": ["element", "x", "y", "height_Å", "moment_within_its_sphere_μB"], "atoms": [["Ti", 0.0, 0.1609, -0.002, 0.82], ["Ti", 0.5, 0.6609, -0.002, -0.82], ["Ti", 0.4998, 0.3393, 0.002, 0.82], ["Ti", 0.9998, 0.8393, 0.002, -0.82], ["Cl", 0.3509, 0.5, -1.414, 0.0], ["Cl", 0.8509, 0.0, -1.414, 0.0], ["Cl", 0.3155, 0.1776, -1.382, -0.01], ["Cl", 0.8155, 0.6776, -1.382, 0.01], ["Cl", 0.3156, 0.8227, -1.378, 0.01], ["Cl", 0.8156, 0.3227, -1.378, -0.01], ["Cl", 0.1842, 0.6776, 1.378, 0.01], ["Cl", 0.6842, 0.1776, 1.378, -0.01], ["Cl", 0.1843, 0.3226, 1.382, -0.01], ["Cl", 0.6843, 0.8226, 1.382, 0.01], ["Cl", 0.1489, 0.0002, 1.414, 0.0], ["Cl", 0.6489, 0.5002, 1.414, 0.0]], "relaxed_in": "r²SCAN+U+rVV10 (U = 1.4 eV on Ti)"}, "bulk_crystal": {"cell": {"a": 6.107, "b": 6.223, "c": 6.787, "alpha": 63.44, "beta": 63.83, "gamma": 60.64}, "sites": [["Ti", "2i", 0.1608, 0.178, 0.0005], ["Cl", "2i", 0.0631, 0.7744, 0.2369], ["Cl", "2i", 0.23, 0.5798, 0.7581], ["Cl", "2i", 0.4172, 0.0686, 0.2365]], "relaxed_in": "r²SCAN+U+rVV10 (U = 1.4 eV on Ti)", "starting_structure": "a measured one from the Crystallography Open Database"}}, "values": {"exfoliation_energy_meV_per_Å2": 11.9, "exfoliation_energy_meV_per_atom": 49, "layer_band_gap_eV": 1.79, "layer_gap_is_direct": null, "layer_least_direct_gap_eV": 1.83, "layer_least_direct_gap_at": "Y", "layer_band_gap_hse06_eV": 2.7, "layer_ionisation_energy_eV": 6.64, "layer_electron_affinity_eV": 4.85, "layer_magnetic_order": "antiferromagnetic", "layer_thickness_between_outermost_nuclei_Å": 2.83, "layer_strain_when_freed_percent": {"least": 0.1, "greatest": 0.3}, "layer_spacing_in_the_crystal_Å": 5.82, "shortest_contact_between_layers_Å": 3.63}, "ground_state": {"method": "r²SCAN+U+rVV10", "program": "dft", "energy_above_hull_meV_per_atom": 0, "magnetic_order": "antiferromagnetic"}, "notes_on_the_results": {"notes": ["The layer's gap comes out indirect, with its valence top at Y and its conduction bottom at a point near k = (0.42, −0.5), but by under 0.1 eV, too little for the method to settle.", "In HSE06, by the DFT code, at the same positions and without spin–orbit coupling, the layer's gap is 2.70 eV. The crystal's gap in HSE06 is 2.58 eV.", "The cell given is the layer's magnetic one, with 2 times the area of its chemical cell.", "Its electrons with a Hubbard U keep the orbitals that they fill in the crystal.", "The remaining notes are on the crystal's structure and ground state.", "The crystal's relaxation began in space group R-3 with 8 atoms in the primitive cell, and didn't keep that symmetry."]}, "run_times": {"this_property": ["r²SCAN+U+rVV10 single point, 9 runs (16 atoms, spin-polarised): from 11 s (60 k-points) to 26 s (12 k-points, cell with vacuum) on 16 vCPUs (AMD EPYC), summing to 2.4 min.", "r²SCAN+U+rVV10 relaxation in a fixed cell, 5 runs (16 atoms, 12 k-points, spin-polarised, cell with vacuum): from 26 s (4 steps) to 39 s (6 steps) on 16 vCPUs (AMD EPYC), summing to 2.9 min.", "r²SCAN+U+rVV10 single point with band energies, 2 runs (16 atoms, 12 k-points, spin-polarised, cell with vacuum): 67 s (bands at 46 k-points) and 84 s (bands at 69 k-points) on 16 vCPUs (AMD EPYC).", "HSE06 single point with band energies (16 atoms, 4 k-points, bands at 2 k-points, spin-polarised, cell with vacuum): 29 s on 32 vCPUs (AMD EPYC).", "HSE06 single point with band energies (16 atoms, 18 k-points, bands at 3 k-points, spin-polarised): 32 s on 16 vCPUs (AMD EPYC).", "Together these used 2.5 vCPU-hours."]}}